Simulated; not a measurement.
{"formula": "Ag2HgGeS4", "space_group": "I-42m", "property": "point defect", "of": {"defect": "Hg vacancy"}, "method": {"name": "HSE06 supercell at one k-point, with the atoms held where r²SCAN left them after a search in PBEsol, and corrected for its size", "program": "VASP 6.6.1, with our DFT code for the band gap and the permittivities, and pydefect 0.10.1 for the correction"}, "notes": ["Charges from +2 to −2 were calculated, in a supercell of 48 atoms whose images lie 10.6 Å apart. There, at one mean-value k-point, away from Γ, VASP relaxed 23 defect structures with PBEsol, and then, with r²SCAN, the best at each charge that the defect held. A relaxation stops, often at its first step in the second functional, once it is predicted to gain under 4 meV more in the first or 8 meV in the second, and that gain is counted. One that runs out of steps may have up to 50 meV left. The size correction (after Kumagai and Oba) uses a static permittivity of 10.2 to 15.4 by axis, from our DFT code's perturbation theory with r²SCAN. That functional gives this crystal a direct gap of only 0.55 eV, so the permittivity is a rough one, from a coarse k-mesh that avoids the points of high symmetry.", "Only the nearest neighbours are listed, so longer bonds may be left out.", "The remaining notes are on the crystal's structure and ground state.", "r²SCAN puts Cu's and Ag's filled d levels too high, so such a compound's gap is typically 0.6 to 1.1 eV too narrow, and can close."], "caution": "Some of these results are doubtful; see the notes after them.", "values": {"host_band_gap_eV": 1.23, "stable_charges": [2, 0, -2], "further_charges_may_be_stable": true, "transition_levels": [{"charges": "+2/0", "above_valence_band_eV": 0.24, "below_conduction_band_eV": 0.98}, {"charges": "0/-2", "above_valence_band_eV": 0.51, "below_conduction_band_eV": 0.71}]}, "structure": {"cell": {"a": 5.627, "c": 11.701}, "sites": [["Ag", "4d", 0, 0.5, 0.25], ["Hg", "2a", 0, 0, 0], ["Ge", "2b", 0, 0, 0.5], ["S", "8i", 0.2232, 0.2232, 0.3837]], "relaxed_in": "r²SCAN", "starting_structure": "a calculated one from the Alexandria database"}, "ground_state": {"method": "r²SCAN", "program": "our DFT code", "energy_above_hull_meV_per_atom": 11, "magnetic_order": "none"}, "notes_on_the_results": {"notes": ["VASP then ran HSE06 on four of the defect's structures and on the perfect cell, with the atoms held. Those are the states that were stable in r²SCAN or might become so, and the hybrid hasn't tested any other charge. The valence-band top is the perfect cell's highest level, moved by r²SCAN's step from its k-point to the true top, and the gap of 1.2 eV is HSE06's by our DFT code. These values leave out spin–orbit coupling, which narrows the ground state's gap by 0.03 eV.", "As the Fermi level rises through the gap, the defect's charge goes from +2 to 0, then −2. (+2/0) lies 0.24 eV above the valence-band top and 0.98 eV below the conduction-band bottom. It takes more than one electron at once, and there the charge +1 lies at most 0.24 eV higher (which is what a free hole adds to the charge of 0), so the size of any negative U isn't known. (0/−2) lies 0.51 eV above the valence-band top and 0.71 eV below the conduction-band bottom. It takes more than one electron at once (negative U), and there the charge −1 lies 0.15 eV higher.", "Counting from the valence-band top, the study from r²SCAN's energies, in the same gap, has (+2/0) at 0.17 eV; (0/−2) at 0.46 eV.", "At a charge of −2, its 4 nearest S (at first 2.59 Å away) move about 0.15 Å inwards. At a charge of 0, one S atom nearby moves 1.1 Å towards the site, and then has 1 S at 2.07 Å and 1 Ge at 2.38 Å, while one other S atom moves 1.0 Å towards the site. At a charge of +2, one S atom nearby moves 3.1 Å, into the empty site, and then has 2 S at 2.08 Å.", "At a charge of +1 and 0 at least one starting structure didn't settle, or rearranged the whole cell, and is left out. At a charge of 0 or above, the vacancy's holes can bond the anions around it in many ways. So further starting structures brought those anions together, or moved one towards the empty site. The most promising new structures, if any, were also relaxed in r²SCAN, and count where it finds them clearly lower. A still lower one isn't ruled out. That near the valence-band top, and at so high a charge, (+2/0) may not lie in the gap at all, given the error of the correction for the cell's size.", "The study in r²SCAN has these doubts, which the hybrid hasn't tested. With the Fermi level at the conduction-band bottom, Ag on Hg's site and a distant vacancy of Ag together cost 0.6 eV less, so there this vacancy may turn into such a pair.", "The remaining notes are on the crystal's structure and ground state.", "The crystal lies 11 meV per atom above another structure of this formula, one from the Materials Project in space group Pc."], "on_the_method": {"known_error": "This sort of defect wasn't checked systematically, but donors' levels deeper than 0.1 eV were 0.3 eV from measured ones on average, and anion vacancies' 0.5 eV."}}, "run_times": {"this_property": ["Our DFT code, HSE06 single point with band energies (8 atoms, 75 k-points, bands at 3 k-points): 53 s on 16 vCPUs (AMD EPYC).", "Our DFT code, r²SCAN single point with band energies (8 atoms, 5×5×5 k-mesh, bands at 4 k-points): 11 s on 4 vCPUs (AMD EPYC).", "Our DFT code, r²SCAN DFPT permittivity and Born charges with their ground state (8 atoms, 75 k-points): 4.5 min on 4 vCPUs (AMD EPYC).", "Our DFT code, r²SCAN DFPT Γ-point phonons with their ground state (8 atoms, 75 k-points): 8.2 min on 16 vCPUs (AMD EPYC).", "pydefect, finite-size charge corrections, 24 runs: 2 to 3 s each on 4 vCPUs, summing to 54 s.", "Its runs, timed or not, include those on the perfect crystal, and the semilocal search for the defect's structures."]}}